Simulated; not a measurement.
{"formula": "LaAu4In3", "space_group": "R-3m", "property": "relaxed structure and formation energy", "method": {"name": "r²SCAN", "program": "dft", "known_error": "On alloys and other crystals with few anions or none in our tests, it missed measured formation enthalpies by 0.05 eV per atom and volumes by 1.5% on average. Its competing phases and elements may have used any of our builds. Put on one zero, their energies agreed within 0.13 meV per atom in nine of ten, but about one magnetic run in fifty ended in another state."}, "notes": ["A learned potential took the relaxation's first steps, and DFT finished it. No distortion of lower symmetry was looked for, except any that an order of spins or orbitals brings, so the crystal may be unstable against one.", "The values with spin–orbit coupling rest on a further run, with no atom moved. All the others leave it out.", "The hull is built from a list of measured and predicted phases of these elements, in the same method. Most of those were relaxed by a learned potential and then loosely by DFT, which in a few left the potential's cell as it was.", "In our tests the cohesive energies of 22 transition metals missed by 0.4 eV per atom on average, and a compound carries its elements' errors in proportion.", "The states at the Fermi level are averaged over about 0.1 eV.", "A label such as Au1 counts that element's sites, in the structure's order.", "The formation energy is relative to double hcp La, fcc Au and tetragonal In.", "Our list of phases has no other structure of this formula, so none was compared."], "values": {"formation_energy_eV_per_atom": -0.495, "energy_above_hull_meV_per_atom": 63, "cohesive_energy_eV_per_atom": 3.6, "band_gap_eV": 0.0, "states_at_fermi_level_per_eV_per_atom": 0.41, "unenhanced_sommerfeld_coefficient_mJ_per_K2_per_mol_of_atoms": 0.96, "density_g_per_cm3": 11.75, "volume_Å3_per_atom": 22.45, "magnetic_order": "none", "formation_energy_with_spin_orbit_eV_per_atom": -0.494, "band_gap_with_spin_orbit_eV": 0.0, "states_at_fermi_level_with_spin_orbit_per_eV_per_atom": 0.41, "dimensions_of_bonding": 3, "is_polar": false, "nearest_neighbours_Å": {"Au–In": 2.8, "La–Au": 3.16}, "neighbours": {"La": "8 Au (6 at 3.16 and 2 at 3.76 Å) and 6 In at 3.71 Å", "Au1": "7 In (3 at 2.89, 3 at 2.91 and 1 at 3.43 Å), 6 Au (3 at 3.36 and 3 at 3.49 Å) and 1 La at 3.76 Å", "Au2": "4 In (3 at 2.80 and 1 at 3.18 Å), 3 La at 3.16 Å and 3 Au at 3.36 Å", "In1": "8 Au (6 at 2.89 and 2 at 3.18 Å)", "In2": "7 Au (3 at 2.80, 3 at 2.91 and 1 at 3.43 Å), 3 In at 3.52 Å and 3 La at 3.71 Å"}, "lowest_mixture_of_other_formulas": [{"formula": "La4Au10In3", "space_group": "Cmce", "share_of_atoms": 0.447, "formation_energy_eV_per_atom": -0.781, "structure_is_by_analogy": true}, {"formula": "AuIn2", "space_group": "Fm-3m", "share_of_atoms": 0.414, "formation_energy_eV_per_atom": -0.312, "structure_is_from": "the Materials Project"}, {"formula": "LaAu5In", "space_group": "P4/nmm", "share_of_atoms": 0.138, "formation_energy_eV_per_atom": -0.573, "structure_is_by_analogy": true}], "energy_above_that_mixture_meV_per_atom": 63}, "structure": {"cell": {"a": 4.608, "c": 29.297}, "sites": [["La", "3a", 0, 0, 0], ["Au", "6c", 0, 0, 0.1282], ["Au", "6c", 0, 0, 0.3913], ["In", "3b", 0, 0, 0.5], ["In", "6c", 0, 0, 0.2452]], "relaxed_in": "r²SCAN", "before_relaxation": {"source": "a calculated one from the Alexandria database", "space_group": "R-3m", "cell": {"a": 4.69, "c": 28.768}, "sites": [["La", "3a", 0, 0, 0], ["Au", "6c", 0, 0, 0.128], ["Au", "6c", 0, 0, 0.3901], ["In", "3b", 0, 0, 0.5], ["In", "6c", 0, 0, 0.2471]]}}, "notes_on_the_results": {"notes": ["No lower state came from starting with parallel spins."]}, "run_times": {"relaxation_and_ground_state": ["The learned potential PET-MAD, first guess at the structure, which DFT may not use (8 atoms): 12 s on 4 vCPUs (AMD EPYC).", "r²SCAN single point, 5 runs (8 atoms): from 8 s (242 k-points, light settings) to 15 s (242 k-points, spin-polarised, light settings) on 4 vCPUs (AMD EPYC), summing to 61 s.", "r²SCAN relaxation (8 atoms, 256 k-points, 5 steps): 9 s on 16 vCPUs (AMD EPYC).", "r²SCAN single point with band energies (8 atoms, 338 k-points, bands at 154 k-points): 12 s on 16 vCPUs (AMD EPYC).", "r²SCAN single point with density of states (8 atoms, 100 k-points, 800-point k-mesh for the density of states): 14 s on 4 vCPUs (AMD EPYC).", "r²SCAN+SOC single point with density of states (8 atoms, 100 k-points, 800-point k-mesh for the density of states): 16 s on 16 vCPUs (AMD EPYC).", "Together these used 16 vCPU-minutes."]}}